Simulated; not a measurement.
{"formula": "SrTiO3", "space_group": "Pm-3m", "property": "the optical frequencies, with the atoms that move in each", "method": {"name": "lattice dynamics at Γ, starting from the crystal as relaxed in revPBE", "program": "our DFT code", "run_in": "revPBE", "as_run": ["Our DFT code calculated the vibrations at Γ by perturbation theory in revPBE, for the relaxed crystal."], "in_general": "The harmonic frequencies at the zone centre of the primitive cell are calculated in the ground state's own method and magnetic order, for a metal or an insulator. They leave out the longitudinal shift, anharmonicity and the rest of the zone, so they can't show that a crystal is stable. Against 15 or more crystals' measurements, r²SCAN's and HSE06's highest frequency was typically 2 or 3% off, more if soft. Our DFT code gives the force constants, or VASP the forces on displaced atoms, from which our own scripts take them. The scripts impose the crystal's symmetry and the acoustic sum rule, and find the modes.", "caveats": ["An imaginary frequency means that in revPBE the crystal would distort along that vibration."]}, "notes": ["Our DFT code calculated the vibrations at Γ by perturbation theory in revPBE, for the relaxed crystal."], "caution": "Some of these results are doubtful; see the notes after them.", "values": {"lowest_optical_vibration_at_Γ_in_cm⁻¹": -173, "highest_vibration_at_Γ_without_the_longitudinal_shift_in_cm⁻¹": 495}, "structure": {"cell": {"a": 3.962}, "sites": [["Sr", "1a", 0, 0, 0], ["Ti", "1b", 0.5, 0.5, 0.5], ["O", "3c", 0, 0.5, 0.5]], "relaxed_in": "revPBE", "starting_structure": "a measured one from the Crystallography Open Database"}, "notes_on_the_results": {"notes": ["Optical vibrations at Γ in cm⁻¹, each with the element that has the largest share of its kinetic energy: 173i (×3, 61% O), 135 (×3, 51% Sr), 234 (×3, 100% O), 495 (×3, 99% O). In a polar crystal these are the transverse frequencies.", "An imaginary frequency means that in revPBE the crystal would distort along that vibration. Moving the atoms along the vibration at 173i cm⁻¹ would lower the space group to P4mm, R3m or Amm2, or further, depending on how its components are combined.", "With an imaginary vibration, no element's frequency in step with its copies is given, nor the root mean square of all."]}, "run_times": {"this_calculation": ["Our DFT code, revPBE DFPT Γ-point phonons with their ground state (5 atoms, 256 k-points): 13 s on 4 vCPUs (Intel Xeon)."]}}